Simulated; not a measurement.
{"subject": "Diffusion of one Co adatom on Cu(111) with Au in a quarter of its top layer", "series": ["Adatoms on Cu(111) with Au in a quarter of its top layer, in which the adatom changes", "Co adatoms on Cu(111), with a solute in a quarter of its top layer, in which the solute changes"], "substrate": "The cell has Au₄Cu₆₀ and one adatom, in 10.07 × 10.07 Å at 60°, and is 21.7 Å high. It was cut from the fcc crystal (a = 3.561 Å in r²SCAN+rVV10), with close-packed rows along x, and its lowest 32 atoms are held. The added element's arrangement is a chosen model, p(2×2), and wasn't compared with others, such as mixed, clustered or misfitted ones. The clean slab was relaxed in each semilocal method, also from one random shake, which found nothing lower by over 0.02 eV. No other reconstruction was tried, whatever the real face does.", "method": {"r²SCAN+rVV10": "Plane-wave PAW in the DFT code, with a cutoff of 510 eV (the middle of a smooth one), 3 × 3 k-points centred on Γ, Gaussian smearing of 0.15 eV extrapolated to zero, and a dipole correction. Spin is collinear, with a free moment. Each site and saddle is converged to 0.03 eV/Å on DFT's own forces, and each saddle's DFT curvature along its path is negative or nearly zero, unless a doubt says otherwise. Forces had an SCF tolerance of 1e-6 eV an atom, which is looser than the default. Each energy had the default, and the program's search for lower electronic states.", "PBEsol": "Converged in the same way at its own lattice constant (+0.1%), with a cutoff of 420 eV. Its points began at r²SCAN+rVV10's, and it had no search of its own for other sites or paths.", "RPBE": "Converged in the same way at its own lattice constant (+3.2%), with a cutoff of 420 eV. Its points began at r²SCAN+rVV10's, and it had no search of its own for other sites or paths.", "search": "The learned potential PET-OMat-S v1.0.0, corrected to this case's 21 r²SCAN+rVV10 points, proposed the structures. From 10 unlike places it found 2 sites and traced 2 paths between sites, and 6 exchanges with one surface atom, of which DFT followed the lowest if it came within about 0.6 eV of the hops. Every energy here is DFT's, but which sites a saddle joins, and the stability of each point in other directions, rest on that corrected potential. An exchange that DFT didn't follow can still end far below the adatom's lowest site.", "left_out": "The energies have no zero-point or thermal part, and no spin–orbit coupling. The cell is neutral, and the surface has no defects but those named."}, "known_errors": ["No measurement on a strained, capped, alloyed or partly covered metal was compared. Against 87 measured barriers on flat faces, mostly of metals, r²SCAN+rVV10's median error is 26% (0.08 eV), more often too high than too low, which misses our mark of 20%. Between cases that share an adatom or a substrate and differ by over 0.1 eV, it has the right order in 169 of 186 pairs, with a mean error of 47% of the mean difference. The measurements have errors too, and those of different laboratories sometimes differ severalfold. On the 67 that all three have, the median errors are 25% in r²SCAN+rVV10, 26% in PBEsol and 19% in RPBE.", "Against 26 measured adsorption energies of metal atoms, nearly all on metals, r²SCAN+rVV10's median error is 26% (0.53 eV; always guessing the measured median gives 15%), and it binds too strongly in 21. That misses our mark of 10%.", "A harder search from other starts, begun on another potential, was made for 24 random cases of this sort. It changed none of 31 barriers by over 0.03 eV, and 2 more had a value in only one of the searches. Rearranged structures are only met by chance, and it met one over 0.1 eV below the usual search's lowest in 1 of those cases. In one its lowest site was 1.6 eV (20%) higher.", "In 15 random cases on flat metals, two more layers with a finer k-mesh and more vacuum changed barriers by a mean of 0.01 eV (2% of their mean size) and at most 0.03 eV, and adsorption energies by a mean of 0.04 eV (1% or less of their mean size) and at most 0.14 eV. In 1 case the larger cell gave no barrier. In one more the two cells' lowest sites were unlike structures, 2.8 eV apart.", "In 11 random cases on flat metals, a wider cell changed barriers by a mean of 0.01 eV (3% of their mean size) and at most 0.07 eV, and adsorption energies by a mean of 0.04 eV (1% of their mean size) and at most 0.11 eV. In one more the two cells' lowest sites were unlike structures, 1.1 eV apart."], "meanings": "An adsorption energy is from the clean slab and the free atom, and is negative where the atom binds. A barrier for hopping is the highest saddle on the lowest route that was found from the adatom's lowest site to a copy of it, less that site's energy. A structure counts as rearranged, and not as a site, if an atom of the slab has left its place, or if the adatom lies over 2 Å below where it would touch the slab from above (by covalent radii).", "energies_eV": {"barrier for hopping, in the easiest direction": {"r²SCAN+rVV10": 0.294, "PBEsol": 0.318, "RPBE": 0.244}, "adsorption energy": {"r²SCAN+rVV10": -3.131, "PBEsol": -3.292, "RPBE": -2.343}}, "agreement_between_methods": ["The barrier for hopping spans 0.074 eV among these 3 methods, or 26% of their mean size.", "The adsorption energy spans 0.949 eV among these 3 methods, or 32% of their mean size.", "They agree on the sign of each energy that more than one of them gives."], "rates_per_second": {"about": "At 25, 100, 250 and 400 °C, for crossing one copy of that saddle from the site that its barrier counts from, by transition-state theory with no tunnelling or recrossing. Every method takes r²SCAN+rVV10's prefactors, which treat the adatom alone, on a held slab, as a quantum harmonic oscillator. The prefactors haven't been checked against measurements, and an error of 0.1 eV in a barrier changes a rate 49-fold at 25 °C and 5.6-fold at 400 °C.", "hopping, in the easiest direction": {"prefactor": "2.0e12, 2.0e12, 2.0e12, 2.0e12 (from vibrations of 2.1, 3.1 and 5.9 THz at the site, and 3.3 and 6.1 THz across the saddle)", "r²SCAN+rVV10": "2.1e7, 2.1e8, 2.9e9, 1.2e10", "PBEsol": "8.3e6, 9.9e7, 1.7e9, 8.2e9", "RPBE": "1.5e8, 9.9e8, 8.7e9, 2.9e10", "fastest_over_slowest": "18, 10, 5.2, 3.6"}}, "routes_in_r²SCAN+rVV10": {"barrier for hopping, in the easiest direction": "Routes of this height span the whole plane. On the corrected potential one of them has 3 moves, of 2.6, 2.6 and 0.5 Å, and advances by (2.5, 4.4) Å."}, "sites_and_saddles_in_r²SCAN+rVV10": {"lowest site": {"place": "0.2 Å from an fcc hollow (above no atom of the second layer)", "nearest_neighbours_A": "1 Cu at 2.35, 1 Cu at 2.36, 1 Cu at 2.46", "height_over_the_clean_slab's_outermost_atom_A": 1.58, "most_displaced_atom_of_the_slab": "Au, by 0.16 Å", "adatom's_Bader_charge_e": 0.3, "adatom's_Hirshfeld_moment_muB": 2.09, "cell's_moment_muB": 2.08, "change_in_the_work_function_eV": -0.54, "atoms_around_the_adatom_A": "Co 0.00 0.00 0.00; Cu 1.09 -0.89 -1.88; Cu -0.22 1.40 -1.88; Cu -1.47 -0.85 -1.78; Au 2.27 1.31 -1.42; Au -0.22 -3.03 -1.51; Au -2.73 1.33 -1.51; Cu 1.05 0.61 -3.88; Cu 3.57 -0.84 -1.80; Cu 1.05 3.52 -1.80; Cu -0.22 -1.57 -3.87; Cu -1.47 0.60 -3.87"}, "saddle of the hop": {"energy_over_the_lowest_site_eV": 0.294, "place": "0.6 Å from a bridge", "nearest_neighbours_A": "1 Cu at 2.28, 1 Au at 2.54", "height_over_the_clean_slab's_outermost_atom_A": 1.75, "most_displaced_atom_of_the_slab": "Cu, by 0.21 Å", "adatom's_Bader_charge_e": 0.33, "adatom's_Hirshfeld_moment_muB": 2.13, "cell's_moment_muB": 2.07, "change_in_the_work_function_eV": -0.62, "adatom's_rough_share_of_the_motion_along_the_path": 0.96, "atoms_around_the_adatom_A": "Co 0.00 0.00 0.00; Cu -0.72 0.00 -2.16; Au 1.88 0.00 -1.70; Cu 0.57 -2.14 -1.87; Cu 0.56 2.14 -1.88; Cu -1.95 -2.17 -1.94; Cu -1.94 2.18 -1.94; Au -3.20 0.00 -1.68; Cu 0.59 -0.74 -4.05"}, "other site 1": {"energy_over_the_lowest_site_eV": 0.017, "place": "0.4 Å from a bridge", "nearest_neighbours_A": "2 Cu at 2.35, 1 Cu at 2.51, 1 Au at 2.86", "height_over_the_clean_slab's_outermost_atom_A": 1.59, "most_displaced_atom_of_the_slab": "Au, by 0.19 Å", "adatom's_Bader_charge_e": 0.31, "adatom's_Hirshfeld_moment_muB": 2.1, "cell's_moment_muB": 2.09, "change_in_the_work_function_eV": -0.54, "atoms_around_the_adatom_A": "Co 0.00 0.00 0.00; Cu 0.34 -1.34 -1.90; Cu -0.99 0.97 -1.90; Cu 1.56 0.90 -1.76; Au -2.15 -1.24 -1.41; Au 2.85 -1.27 -1.53; Au 0.33 3.11 -1.53; Cu 0.32 0.19 -3.89; Cu -0.95 -3.45 -1.80; Cu -3.46 0.91 -1.80"}}, "clean_surface": {"work_function_eV": {"r²SCAN+rVV10": 5.05, "PBEsol": 5.06, "RPBE": 4.75}, "top_layer's_d_band_centre_from_the_Fermi_level_eV": {"r²SCAN+rVV10": {"Au": -4.49, "Cu": -2.69}}}, "free_atom": {"moment_muB": {"r²SCAN+rVV10": 3.0, "PBEsol": 3.0, "RPBE": 3.0}}, "run_times": ["r²SCAN+rVV10 relaxation of a bulk metal in the DFT code (1 atoms): 8 s on 8 vCPUs (AMD EPYC).", "r²SCAN+rVV10 relaxation of a clean slab (64 atoms): 315 s on 16 vCPUs (AMD EPYC).", "search for sites and paths on the learned potential PET-OMat-S v1.0.0 (65 atoms): 147 s on 8 vCPUs (AMD EPYC).", "r²SCAN+rVV10 single points that steer the search in the DFT code, 9 runs (65 atoms): 18 to 29 s each on one H100.", "search for sites and paths on the learned potential PET-OMat-S v1.0.0, corrected to the DFT points so far, 3 runs (65 atoms): 71 to 252 s each on 8 vCPUs (AMD EPYC, Intel Xeon).", "r²SCAN+rVV10 points that settle a minimum, and its search for lower states, in the DFT code, 2 runs (65 atoms): 38 to 41 s each on one H100.", "r²SCAN+rVV10 points that settle a saddle, and its search for lower states, in the DFT code (65 atoms): 75 s on one H100.", "r²SCAN+rVV10 single point of a clean slab, with the search for lower states, in the DFT code (64 atoms): 25 s on one H100.", "r²SCAN+rVV10 states of a free atom in the DFT code (1 atoms): 152 s on 8 vCPUs (AMD EPYC).", "r²SCAN+rVV10 single points for the adatom's vibrations in the DFT code, 2 runs (65 atoms): 54 to 60 s each on one H100.", "PBEsol relaxation of a bulk metal in the DFT code (1 atoms): 7 s on 8 vCPUs (AMD EPYC).", "PBEsol relaxation of a clean slab, 2 runs (64 atoms): 57 to 538 s each on 16 vCPUs (Intel Xeon).", "PBEsol single point of a clean slab, with the search for lower states, in the DFT code (64 atoms): 244 s on 16 vCPUs (AMD EPYC).", "PBEsol states of a free atom in the DFT code (1 atoms): 26 s on 8 vCPUs (AMD EPYC).", "PBEsol points that settle a minimum, and its search for lower states, in the DFT code, 2 runs (65 atoms): 28 to 30 s each on one H100.", "PBEsol points that settle a saddle, and its search for lower states, in the DFT code (65 atoms): 48 s on one H100.", "RPBE relaxation of a bulk metal in the DFT code (1 atoms): 6 s on 8 vCPUs (AMD EPYC).", "RPBE relaxation of a clean slab, 2 runs (64 atoms): 57 to 257 s each on 16 vCPUs (Intel Xeon).", "RPBE single point of a clean slab, with the search for lower states, in the DFT code (64 atoms): 231 s on 16 vCPUs (Intel Xeon).", "RPBE states of a free atom in the DFT code (1 atoms): 30 s on 8 vCPUs (AMD EPYC).", "RPBE points that settle a minimum, and its search for lower states, in the DFT code, 2 runs (65 atoms): 27 to 33 s each on one H100.", "RPBE points that settle a saddle, and its search for lower states, in the DFT code (65 atoms): 70 s on one H100."]}